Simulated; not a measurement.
{"formula": "Ca4MgZnGa2", "space_group": "R-3m", "property": "optical response and colour of a metal", "method": {"name": "r²SCAN", "program": "dft", "known_error": "In our tests on 21 metals, its reflectance near 633 nm missed the measured one by 4 percentage points in the median, but by 19 to 28 in copper, TiN and AuAl₂, and in an earlier test by 38 in VN."}, "notes": ["The spectrum is that of independent particles, without local fields or spin–orbit coupling. The free electrons' damping isn't calculated, but taken as 0.1 eV. The transitions between bands are smeared by 0.1 eV, and their lifetimes, which would smooth peaks and dips, are left out.", "A reflectance is a flat surface's at normal incidence, and the colour is that of its mirror reflection in daylight. They and ε are means over polarisations. The film is free-standing and has that mean ε, and the sunlight is AM1.5G. The sphere is far smaller than the wavelength, and a value for a range is a mean over photon energy. The dip is the lowest clear local minimum from 390 to 750 nm, and its place is only rough.", "The lowest plasmon is taken as the first energy at which ε₁ rises through zero with an ε₂ under 2, or under 5 if that zero is sharp. The strongest peak of energy loss can lie far higher. Over 8 eV ε₁ often grazes zero, so the plasmon can be many eV wide, and another zero could have counted. Its energy hasn't been tested against measurement."], "structure": {"cell": {"a": 5.243, "c": 25.686}, "sites": [["Ca", "6c", 0, 0, 0.1296], ["Ca", "6c", 0, 0, 0.3803], ["Mg", "3a", 0, 0, 0], ["Zn", "3b", 0, 0, 0.5], ["Ga", "6c", 0, 0, 0.2557]], "relaxed_in": "r²SCAN", "starting_structure": "a calculated one from the Alexandria database"}, "values": {"unscreened_plasma_energy_of_free_electrons_eV": 4.05, "polarisation_of_plasmon_and_onset": "none, as they are those of the mean ε", "lowest_plasmon_eV": 11.01, "interband_onset_eV": null, "reflectance_percent": {"450 nm": 62, "550 nm": 57, "633 nm": 53, "650 nm": 56}, "permittivity_at_633_nm": {"ε1": -3.6, "ε2": 13}, "dip_in_reflectance": {"wavelength_nm": 610, "reflectance_percent": 51}, "interband_ε2": {"0.5 eV": 96, "0.75 eV": 49, "1 eV": 20, "1.25 eV": 14, "1.5 eV": 14, "2 eV": 13, "3 eV": 6.9, "5 eV": 4.2}, "plasmonic_quality_−ε1/ε2_at_633_nm": 0.27, "colour_CIELAB": {"L*": 80, "a*": -3, "b*": -6, "C*": 6}, "sunlight_absorbed_by_an_opaque_piece_percent": 36, "daylight_through_a_10_nm_film_percent": 28, "width_of_hyperbolic_range_eV": 0.0, "absorption_of_a_small_sphere_in_water_um2_per_um3": {"400 to 700 nm": 22, "700 to 1350 nm": 7.5}, "mean_interband_ε2_from_800_to_2500_nm": 32}, "ground_state": {"method": "r²SCAN", "program": "dft", "energy_above_hull_meV_per_atom": 33, "magnetic_order": "none"}, "notes_on_the_results": {"notes": ["The free electrons' plasma energy is 4.05 eV (4.0 across c and 4.1 along c). With the transitions between bands, the lowest plasmon lies at 11.01 eV, where the mean ε₁ rises through zero and ε₂, with the free electrons' part, is 0.28.", "The mean ε₂ of the transitions between bands is already over 1 at 0.3 eV, the lowest energy that is looked at, so no onset is given. A clear window, in which it stays under 1 just above the plasmon, is looked for only where the plasmon lies under 5 eV.", "At 633 nm, depending on the polarisation, it reflects 52% across c and 55% along c, a contrast of 4 points by the unrounded values.", "Between 0.5 and 5 eV, a small sphere of it in water absorbs with its most prominent peak at 3.96 eV, where its cross-section for each volume is 100 μm² per μm³ and ε is −2.6 + 4.0i for the polarisation that absorbs most. By 5 eV that cross-section has risen further, to 122. The sphere's plasmon needs ε₁ near −3.5 and a small ε₂."]}, "run_times": {"this_property": ["r²SCAN single point with independent-particle optics (8 atoms, 338 k-points, 169-point k-mesh for the optics, 122 bands, k·p interpolation between the k-points): 59 s on 4 vCPUs (AMD EPYC)."]}}